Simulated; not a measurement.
{"material": "amorphous SiO₂/largely crystalline HfO₂ with an oxide layer of 50% Bi and 50% Zr", "family": "dipole layers between amorphous silica and largely crystalline hafnia", "design": {"dopant": "Bi", "codopant": "Zr", "share": 50}, "added_cations_1e14_per_cm2": {"Bi": 3.63, "Zr": 3.63}, "method": "Learned potentials made this structure. NEP89 quenched the two films, and PET-MAD relaxed them, and then, with every mass set to 25 u, melted the middle of the stack at 5000 K, held it at 3200 K for 4.5 ps, cooled it to 1400 K in 9 ps and then to 100 K, and relaxed it. r²SCAN at 500 eV (PAW, Γ point, dipole correction) then relaxed it for up to 12 steps, towards 0.12 eV/Å. Atoms tagged 0 stayed where the potentials put them, and those tagged 2 moved as one body. The undoped stacks' and crystalline oxides' values were calculated beforehand in the DFT code, with the same PAW files. A threshold shift is the vacuum step of a blank, which is the same stack with a layer of HfO₂, less this stack's.", "check_against_measurements": "This method missed its check: for six elements, differences between mean shifts were 0.32 V off, where 0.25 was allowed and predicting no change gives 0.44. That supports a large change's direction, and not its size. The other quantities are unchecked. No measured shift was compared for Bi. No measured shift was compared for Zr.", "limits": "There is no silicon channel, gate metal or fixed charge, and the layer was put at the interface by hand. The potentials have no explicit long-range electrostatics. PET-MAD's energies favour large dipoles more than r²SCAN's do, so it probably exaggerates differences between layers. The slab's free faces can set its gap. The melt's height is fixed by an assumed volume for each oxide, which the added thickness mostly repeats.", "note": "This is one small glass. Its step scatters from glass to glass by 0.6 to 1.2 V, depending on the layer, so only the mean of many is a prediction. A state's shares are as the DFT code divides it among the atoms, and another division would give other shares.", "zero_of_the_shifts": "The blank only adds HfO₂ to HfO₂, which should shift nothing, yet its vacuum step lies 0.26 ± 0.05 V from that of the stack with no layer, for an unknown cause. So the zero of these shifts is unsure by about that much, and those from the blank were mostly more negative than the measured ones.", "threshold_shift_of_all_cells_V": {"mean": -0.333, "standard_error": 0.068, "cells": 127, "mean_from_the_stack_with_no_layer": -0.069}, "r2SCAN": {"vacuum_step_hafnia_less_silica_eV": -1.569, "slab_gap_eV": 3.334, "highest_filled_state_shares": {"O": 0.92, "Si": 0.04, "Hf": 0.0, "Zr": 0.0, "Bi": 0.04}, "lowest_empty_state_shares": {"O": 0.42, "Si": 0.0, "Hf": 0.03, "Zr": 0.03, "Bi": 0.52}, "threshold_shift_V": 0.187, "largest_force_left_eV_per_angstrom": 0.117, "dopants": {"Bi": {"effective_coordination_number": 3.58, "oxygen_bond_angstrom": 2.183, "share_of_its_oxygens_on_Si": 0.33, "share_of_its_oxygens_on_Hf": 0.5}, "Zr": {"effective_coordination_number": 4.61, "oxygen_bond_angstrom": 2.028, "share_of_its_oxygens_on_Si": 0.38, "share_of_its_oxygens_on_Hf": 0.44}}, "Si_O_Si_bridges": 43, "oxygens_on_one_Si": 10, "O_O_bonds": 0}, "structure_from_the_learned_potentials": {"cell_angstrom": [10.5, 10.5, 30.0], "elements": "O O O O O O O O Si O Si O O O Si O Si O O Si O Si O O Si Si Si O O O Si O O O Si O Si O O O Si O O O O O O O O Si Si Si Si O Si O O O O Si O O Si O Si O Si O O O Si Si Hf O O Hf Hf O O O O Hf O O O O O Hf O Hf O O O O Hf O O Hf O Hf O Hf O O O O O O Hf O O O O Hf Hf Hf O Hf O O Hf O O O Hf O Hf O O O Hf Hf O O Hf O Hf O O O Hf O Hf O Zr O Zr O O Bi O O O Bi O O O O O Bi O Zr O Zr Bi O", "tags": "0010101011011011001010000001111001010101011010001010001011110011101010112121222212122121111211212112121222112222121121221121221221221121111212111111111111111111111111", "positions_angstrom": [[5.346, 7.885, 5.782], [6.791, 5.822, 6.182], [5.88, 10.391, 10.32], [0.037, 2.566, 6.998], [6.339, 6.364, 12.326], [3.437, 4.273, 8.416], [8.862, 5.643, 12.331], [1.665, 0.792, 6.029], [3.682, 9.22, 11.318], [6.708, 2.034, 10.423], [1.586, 2.216, 6.792], [7.332, 4.97, 10.278], [9.942, 8.301, 10.725], [2.336, 8.826, 7.528], [7.273, 0.651, 9.818], [1.883, 3.302, 10.411], [7.77, 0.373, 6.63], [4.191, 5.452, 6.158], [7.061, 3.828, 12.695], [1.474, 7.513, 8.004], [5.179, 1.864, 12.47], [8.383, 5.905, 6.452], [7.542, 0.557, 8.226], [5.347, 9.317, 7.978], [9.937, 8.491, 6.242], [5.214, 8.133, 9.093], [2.143, 9.734, 6.167], [1.532, 9.566, 14.431], [3.514, 8.7, 16.46], [3.84, 8.422, 9.929], [8.958, 9.298, 11.584], [5.153, 6.782, 8.177], [8.458, 3.424, 8.317], [4.822, 8.53, 12.277], [2.932, 2.97, 9.231], [3.709, 0.302, 11.337], [5.375, 6.476, 6.58], [5.608, 9.164, 15.019], [8.534, 5.994, 8.077], [1.938, 8.862, 11.785], [9.028, 3.075, 6.819], [6.584, 1.96, 14.613], [9.907, 4.877, 10.079], [8.937, 9.77, 6.331], [0.834, 6.366, 11.868], [9.098, 7.178, 5.705], [3.725, 9.862, 5.726], [1.899, 6.135, 7.225], [8.563, 0.014, 10.605], [8.52, 4.809, 9.187], [6.262, 7.897, 11.788], [2.922, 4.879, 6.986], [5.168, 9.394, 6.349], [10.449, 7.977, 7.696], [4.834, 7.994, 15.845], [0.84, 8.941, 5.463], [6.376, 7.835, 10.166], [1.204, 0.94, 12.407], [7.614, 8.674, 12.25], [1.018, 9.994, 12.996], [6.382, 10.398, 5.916], [2.355, 1.893, 8.178], [0.916, 7.693, 10.963], [4.25, 2.321, 9.921], [5.966, 2.908, 13.415], [8.192, 1.866, 6.122], [5.129, 1.328, 10.865], [2.261, 3.598, 6.194], [1.59, 7.28, 9.587], [8.988, 4.465, 5.967], [10.257, 5.131, 11.647], [7.364, 5.187, 11.887], [4.022, 2.385, 24.112], [7.015, 9.333, 18.953], [2.733, 4.138, 24.482], [5.638, 7.682, 19.134], [1.356, 4.137, 23.012], [0.234, 9.387, 22.716], [8.014, 5.88, 22.522], [8.008, 9.382, 22.521], [4.598, 2.378, 18.919], [4.019, 9.385, 24.113], [6.15, 4.041, 17.014], [5.487, 5.886, 22.715], [5.173, 7.635, 24.534], [6.891, 4.19, 20.836], [2.76, 9.385, 22.53], [5.643, 4.127, 19.202], [1.819, 9.344, 18.775], [0.46, 4.167, 19.134], [7.151, 2.487, 18.89], [7.978, 7.634, 24.474], [6.915, 0.686, 20.833], [4.547, 5.836, 18.869], [1.356, 7.638, 23.014], [9.455, 7.597, 20.584], [2.728, 0.635, 24.484], [3.082, 9.388, 20.398], [4.188, 0.628, 20.669], [4.024, 5.885, 24.11], [9.789, 2.36, 18.873], [6.607, 4.136, 23.007], [1.648, 0.632, 20.79], [10.419, 7.638, 24.537], [5.174, 4.136, 24.535], [2.73, 7.638, 24.486], [4.54, 9.425, 18.885], [1.654, 4.069, 20.846], [9.267, 9.385, 24.105], [2.764, 5.889, 22.529], [0.236, 2.387, 22.716], [5.483, 9.387, 22.717], [4.18, 4.13, 20.68], [9.269, 2.386, 24.106], [5.7, 0.589, 19.184], [0.403, 0.626, 19.148], [5.17, 0.636, 24.537], [3.118, 2.38, 20.422], [7.977, 0.638, 24.47], [10.417, 0.636, 24.534], [0.469, 7.659, 19.107], [0.571, 3.951, 17.11], [7.98, 4.138, 24.483], [6.882, 7.556, 20.843], [6.6, 0.637, 23.005], [8.011, 2.394, 22.522], [8.358, 9.379, 20.412], [0.239, 5.888, 22.721], [10.421, 4.134, 24.536], [9.441, 0.642, 20.679], [1.354, 0.637, 23.012], [9.268, 5.884, 24.108], [1.673, 5.899, 18.993], [4.388, 6.692, 15.002], [6.603, 7.637, 23.004], [4.171, 7.636, 20.602], [3.084, 5.881, 20.413], [3.175, 4.1, 16.511], [1.653, 7.709, 20.846], [2.762, 2.383, 22.53], [8.324, 5.913, 20.451], [5.484, 2.387, 22.717], [8.416, 2.394, 20.458], [9.455, 4.203, 20.586], [2.033, 2.389, 16.609], [7.116, 5.93, 18.784], [5.265, 0.561, 15.42], [9.784, 9.422, 18.899], [1.096, 2.85, 14.86], [7.716, 2.605, 16.785], [6.185, 0.857, 17.098], [8.685, 4.745, 15.955], [3.454, 1.156, 15.798], [8.309, 6.542, 17.053], [0.489, 7.805, 16.98], [4.892, 3.87, 14.149], [0.892, 0.637, 17.054], [9.953, 9.616, 12.833], [5.824, 7.385, 17.007], [0.295, 4.759, 15.223], [9.665, 5.929, 18.662], [4.726, 4.908, 15.812], [1.858, 2.429, 18.795], [1.644, 9.307, 16.471], [2.104, 2.801, 12.468], [0.288, 3.935, 12.58]]}, "structure_after_r2SCAN": {"cell_angstrom": [10.5, 10.5, 30.0], "elements": "O O O O O O O O Si O Si O O O Si O Si O O Si O Si O O Si Si Si O O O Si O O O Si O Si O O O Si O O O O O O O O Si Si Si Si O Si O O O O Si O O Si O Si O Si O O O Si Si Hf O O Hf Hf O O O O Hf O O O O O Hf O Hf O O O O Hf O O Hf O Hf O Hf O O O O O O Hf O O O O Hf Hf Hf O Hf O O Hf O O O Hf O Hf O O O Hf Hf O O Hf O Hf O O O Hf O Hf O Zr O Zr O O Bi O O O Bi O O O O O Bi O Zr O Zr Bi O", "tags": "0010101011011011001010000001111001010101011010001010001011110011101010112121222212122121111211212112121222112222121121221121221221221121111212111111111111111111111111", "positions_angstrom": [[5.346, 7.885, 5.782], [6.791, 5.822, 6.182], [5.892, 10.42, 10.341], [0.037, 2.566, 6.998], [6.367, 6.383, 12.336], [3.437, 4.273, 8.416], [8.894, 5.69, 12.314], [1.665, 0.792, 6.029], [3.706, 9.244, 11.313], [6.717, 2.067, 10.396], [1.586, 2.216, 6.792], [7.339, 4.99, 10.275], [9.964, 8.348, 10.69], [2.336, 8.826, 7.528], [7.281, 0.673, 9.818], [1.861, 3.329, 10.374], [7.77, 0.373, 6.63], [4.191, 5.452, 6.158], [7.131, 3.846, 12.673], [1.474, 7.513, 8.004], [5.183, 1.956, 12.451], [8.383, 5.905, 6.452], [7.542, 0.557, 8.226], [5.347, 9.317, 7.978], [9.937, 8.491, 6.242], [5.214, 8.133, 9.093], [2.143, 9.734, 6.167], [1.69, 9.636, 14.318], [4.107, 9.165, 16.148], [3.846, 8.454, 9.921], [8.986, 9.325, 11.575], [5.153, 6.782, 8.177], [8.458, 3.424, 8.317], [4.836, 8.535, 12.267], [2.932, 2.97, 9.231], [3.736, 0.322, 11.388], [5.375, 6.476, 6.58], [6.126, 9.128, 14.751], [8.534, 5.994, 8.077], [1.952, 8.893, 11.74], [9.028, 3.075, 6.819], [6.651, 1.99, 14.538], [9.915, 4.889, 10.068], [8.937, 9.77, 6.331], [0.84, 6.412, 11.858], [9.098, 7.178, 5.705], [3.725, 9.862, 5.726], [1.899, 6.135, 7.225], [8.57, 0.055, 10.622], [8.52, 4.809, 9.187], [6.286, 7.914, 11.788], [2.922, 4.879, 6.986], [5.168, 9.394, 6.349], [10.449, 7.977, 7.696], [5.241, 8.088, 15.628], [0.84, 8.941, 5.463], [6.377, 7.847, 10.164], [1.16, 0.979, 12.31], [7.654, 8.673, 12.225], [1.059, 10.032, 12.92], [6.382, 10.398, 5.916], [2.355, 1.893, 8.178], [0.928, 7.725, 10.941], [4.235, 2.32, 9.934], [5.994, 2.979, 13.399], [8.192, 1.866, 6.122], [5.153, 1.366, 10.873], [2.261, 3.598, 6.194], [1.608, 7.283, 9.581], [8.988, 4.465, 5.967], [10.282, 5.166, 11.627], [7.4, 5.218, 11.881], [4.492, 2.418, 23.93], [7.437, 9.343, 18.766], [3.203, 4.171, 24.3], [6.052, 7.697, 18.969], [1.827, 4.17, 22.83], [0.704, 9.42, 22.533], [8.484, 5.913, 22.339], [8.479, 9.415, 22.339], [5.0, 2.397, 18.761], [4.489, 9.418, 23.93], [6.413, 4.086, 16.844], [5.958, 5.919, 22.532], [5.643, 7.668, 24.351], [7.334, 4.216, 20.642], [3.231, 9.418, 22.347], [6.052, 4.137, 19.032], [2.264, 9.393, 18.588], [0.854, 4.199, 18.952], [7.546, 2.511, 18.666], [8.449, 7.667, 24.291], [7.354, 0.727, 20.638], [4.927, 5.842, 18.643], [1.826, 7.671, 22.832], [9.899, 7.622, 20.414], [3.198, 0.668, 24.301], [3.518, 9.405, 20.221], [4.622, 0.645, 20.493], [4.494, 5.918, 23.928], [10.212, 2.372, 18.757], [7.078, 4.169, 22.825], [2.095, 0.664, 20.624], [10.889, 7.671, 24.355], [5.645, 4.168, 24.352], [3.201, 7.671, 24.303], [4.955, 9.424, 18.714], [2.098, 4.101, 20.662], [9.737, 9.418, 23.922], [3.234, 5.922, 22.346], [0.707, 2.42, 22.534], [5.953, 9.42, 22.535], [4.616, 4.162, 20.507], [9.739, 2.419, 23.923], [6.104, 0.602, 19.016], [0.812, 0.656, 19.015], [5.64, 0.669, 24.354], [3.534, 2.407, 20.237], [8.447, 0.671, 24.288], [10.888, 0.669, 24.352], [0.903, 7.693, 18.92], [0.782, 3.961, 16.942], [8.45, 4.171, 24.3], [7.321, 7.58, 20.657], [7.07, 0.67, 22.822], [8.481, 2.427, 22.339], [8.791, 9.4, 20.226], [0.71, 5.921, 22.539], [10.892, 4.167, 24.354], [9.863, 0.655, 20.525], [1.824, 0.67, 22.83], [9.739, 5.917, 23.925], [2.074, 5.92, 18.811], [4.5, 6.829, 14.96], [7.073, 7.67, 22.822], [4.611, 7.634, 20.426], [3.498, 5.891, 20.221], [3.374, 4.178, 16.473], [2.098, 7.745, 20.651], [3.232, 2.416, 22.348], [8.75, 5.955, 20.259], [5.955, 2.42, 22.534], [8.82, 2.421, 20.257], [9.878, 4.254, 20.389], [2.286, 2.442, 16.437], [7.509, 5.97, 18.584], [5.424, 0.441, 15.308], [10.21, 9.442, 18.726], [1.309, 2.888, 14.701], [7.892, 2.61, 16.481], [6.439, 0.842, 16.921], [8.926, 4.797, 15.756], [3.658, 1.255, 15.569], [8.655, 6.595, 16.856], [1.014, 7.857, 16.806], [5.009, 4.009, 14.151], [1.207, 0.662, 16.912], [9.993, 9.622, 12.826], [6.155, 7.401, 16.811], [0.529, 4.806, 15.045], [10.052, 6.011, 18.45], [4.9, 5.056, 15.826], [2.248, 2.46, 18.617], [2.062, 9.421, 16.32], [2.164, 2.787, 12.404], [0.344, 3.988, 12.568]]}, "run_times": ["melt and quench of 2 cells with the learned potential PET-MAD, 64 runs (166 atoms): 2,964 to 5,564 s each on 4 vCPUs (AMD EPYC).", "r²SCAN relaxation, 128 runs (166 atoms): 110 to 725 s each on 16 vCPUs (AMD EPYC, Intel Xeon).", "HSE06 single point, 4 runs (166 atoms): 494 to 808 s each on 16 vCPUs (AMD EPYC, Intel Xeon)."]}